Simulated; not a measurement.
{"formula": "KLiRuCl6", "space_group": "P-31c", "property": "a calculation that gave no result", "of": {"calculation": "a calculation of field gradients", "settings": {"element": "Cl", "spin_orbit": false}}, "method": {"name": "a calculation of field gradients, for the crystal as relaxed in r²SCAN+rVV10", "program": "dft"}, "notes": ["The remaining notes are on the crystal's structure and ground state.", "Without a U, the gap in r²SCAN+rVV10 of a compound with moments on an open d shell can be several times too narrow.", "r²SCAN+rVV10 can choose the wrong magnetic order, or give one to a crystal that really has none."], "caution": "The crystal's structure or ground state is in some doubt; see the notes after the results.", "structure": {"cell": {"a": 6.316, "c": 13.434}, "sites": [["K", "2b", 0, 0, 0], ["Li", "2c", "1/3", "2/3", 0.25], ["Ru", "2d", "2/3", "1/3", 0.25], ["Cl", "12i", 0.0205, 0.3787, 0.6491]], "relaxed_in": "r²SCAN+rVV10", "starting_structure": "a calculated one from the Alexandria database"}, "ground_state": {"method": "r²SCAN+rVV10", "program": "dft", "energy_above_hull_meV_per_atom": 48, "magnetic_order": "ferromagnetic", "kind_of_order_is_decided_in_this_method": false}, "notes_on_the_results": {"notes": ["The electrons settled in another state when they were calculated again.", "The remaining notes are on the crystal's structure and ground state.", "The magnetic order is undecided, since the lowest states are too close to rank with confidence.", "The ground state leaves out spin–orbit coupling, which is strong on Ru, and can change or remove the moments, and with them the order and any gap."]}, "run_times": {"this_calculation": ["r²SCAN+rVV10 single point with electric field gradients, 2 runs (18 atoms, 96 k-points, spin-polarised): 26 to 33 s each on 16 vCPUs (Intel Xeon)."]}}